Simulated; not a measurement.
{"formula": "Rb3AgF7", "space_group": "P4/mbm", "property": "refractive index and optical absorption", "method": {"name": "r²SCAN by independent particles, moved to HSE06's gap, without excitons, local fields, phonons or spin–orbit coupling", "program": "dft", "known_error": "Our tests don't cover a spectrum that fails its checks."}, "notes": ["Optical spectrum by independent particles, in the DFT code with r²SCAN, without excitons, local fields, phonons or spin–orbit coupling. Every transition is moved up by 1.11 eV, which makes the least direct gap 1.24 eV, as in HSE06. That is also its band gap.", "The remaining notes are on the crystal's structure and ground state.", "r²SCAN can choose the wrong magnetic order, or give one to a crystal that really has none."], "caution": "Some of these results are doubtful; see the notes after them.", "values": {"refractive_index_at_589_nm": null, "onset_of_direct_absorption_at_1_per_μm_eV": null}, "structure": {"cell": {"a": 8.029, "c": 6.143}, "sites": [["Rb", "2a", 0, 0, 0], ["Rb", "4h", 0.1823, 0.6823, 0.5], ["Ag", "2d", 0, 0.5, 0], ["F", "2b", 0, 0, 0.5], ["F", "4g", 0.1672, 0.6672, 0], ["F", "8k", 0.3779, 0.8779, 0.2383]], "relaxed_in": "r²SCAN", "starting_structure": "a calculated one from the Alexandria database"}, "ground_state": {"method": "r²SCAN", "program": "dft", "energy_above_hull_meV_per_atom": 12, "magnetic_order": "antiferromagnetic"}, "notes_on_the_results": {"notes": ["The unshifted direct gap is under 0.15 eV. The dipoles grow as one over that gap, and a shift doesn't shrink them, so the absorption near the edge can be far too high. So none of the figures in these notes is given as a value.", "The transition across r²SCAN's least direct gap is forbidden or nearly so: its Kane energy 2|p|²/m is under 0.01 eV. The first one at that point whose mean Kane energy is 1 eV or more lies 2.79 eV higher.", "Averaged over polarisations, absorption reaches 1 per μm (10⁴ cm⁻¹) at 1.24 eV, which is at the band gap of 1.24 eV, and 10 per μm at 3.04 eV. At 589 nm (2.10 eV) it is 0.05 per μm.", "Up to 8 eV, the mean ε₂, smoothed by 0.1 eV, has 6 peaks, of which the lowest in energy and the most prominent are 0.49 at 1.8 eV, 4.4 at 4.6 eV, 5.1 at 5.6 eV and 3.0 at 6.1 eV.", "With the ions held, the mean permittivity is 3.21 in the static limit, for a long-wave index of 1.79 and a birefringence of 0.016. At 589 nm the mean refractive index is 1.69 (1.69 across c and 1.68 along c), with a birefringence of 0.016. That photon's energy lies above the direct gap, so the index there is the real part of a complex one, and can change fast with the wavelength. The mean index rises by 0.2067 from 656 to 486 nm, for an Abbe number of 3.3, which doesn't count, since the crystal absorbs at or near those wavelengths.", "Sunlight (AM1.5G) offers 38.3 mA/cm² above the band gap of 1.24 eV, of which a film 500 nm thick on a mirror, with no reflection at its front, absorbs 23.9. With only the radiative loss of a perfect absorber with that gap, the film's efficiency would be 20.4%.", "The shift exceeds the gap that it corrects, so the strength of the absorption near the edge is uncertain. In a magnet one shift for all transitions is crude, and those within an ion's own shell, which colour many such crystals, are missing.", "The remaining notes are on the crystal's structure and ground state.", "Without a U, the gap in r²SCAN of a compound with moments on an open d shell can be several times too narrow."]}, "run_times": {"this_property": ["HSE06 single point with band energies (44 atoms, 8 k-points, bands at 3 k-points, spin-polarised): 64 s on 32 vCPUs (Intel Xeon).", "r²SCAN single point with independent-particle optics (44 atoms, 108 k-points, 346 bands, k·p interpolation between the k-points, spin-polarised): 3.7 min on 16 vCPUs (Intel Xeon).", "r²SCAN single point with independent-particle optics (44 atoms, 108 k-points, 1 k-point for the optics, 52 empty bands, spin-polarised): 59 s on 16 vCPUs (AMD EPYC).", "Together these used 1.8 vCPU-hours."]}}